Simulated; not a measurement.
{"formula": "BaPdZnIn", "space_group": "R3m", "property": "Bader charges", "method": {"name": "r²SCAN, with Bader's analysis of the density", "program": "our DFT code", "known_error": "In our tests on over 100 crystals, our DFT code's and VASP's mean charges of an element differed by 0.01 e in the median, and by about 0.3 e at most, in perchlorates, where our DFT code's match a calculation with all the electrons."}, "notes": ["A Bader charge is not an oxidation state: in a salt it's usually smaller, and in an alloy it also counts how the atoms share the space.", "Our own script averages the atoms' charges, and gives any maximum of the density on a bond between two like atoms of a non-metal or metalloid to those atoms.", "Electrons between the atoms, as in an electride, count as an atom's unless the density has a maximum there."], "values": {"mean_charges_e": {"Ba": 1.23, "Pd": -0.97, "Zn": -0.02, "In": -0.24}, "mean_basin_volumes_Å3": {"Ba": 31.2, "Pd": 26.5, "Zn": 19.4, "In": 30.6}}, "structure": {"cell": {"a": 4.528, "c": 18.17}, "sites": [["Ba", "3a", 0, 0, 0], ["Pd", "3a", 0, 0, 0.1998], ["Zn", "3a", 0, 0, 0.53], ["In", "3a", 0, 0, 0.8068]], "relaxed_in": "r²SCAN", "starting_structure": "a calculated one from the Alexandria database"}, "ground_state": {"method": "r²SCAN", "program": "our DFT code", "energy_above_hull_meV_per_atom": 77, "magnetic_order": "none"}, "run_times": {"this_property": ["Our DFT code, r²SCAN single point with Bader charges (4 atoms, 2,646 k-points): 38 s on 4 vCPUs (AMD EPYC)."]}}